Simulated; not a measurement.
{"formula": "NdRh3Si2", "space_group": "P6/mmm", "property": "Seebeck coefficient against doping and temperature", "of": {"carriers": "electrons"}, "method": {"name": "Boltzmann equation at a constant relaxation time, on HSE06's bands without spin–orbit coupling, as our own script fitted them to its levels and r²SCAN's", "program": "Our DFT code and BoltzTraP2 26.3.1", "known_error": "In our tests on five undoped semimetals at 300 K, it had the wrong sign in two, and missed the measured coefficients by 8 to 79 μV/K, while it gave another, Fe₂VAl, a false gap of about 1 eV. In later tests with our DFT code on ScAs and WSi₂, whose bands overlap by over 1 eV, it had the right signs, and missed their small coefficients by up to 7 μV/K. Our only test on a doped crystal whose bands overlap by over 0.1 eV in r²SCAN was Cu₃SbSe₄, which is really a semiconductor, and there it missed measured coefficients by up to 370 μV/K. Those tests were with spin–orbit coupling."}, "notes": ["Each mass is that of one parabolic band with as many electrons and the same conductivity or Seebeck coefficient. Those are of the electrons alone, and count the undoped crystal's own among them.", "The values without an axis are for grains of all orientations side by side.", "While one sign of carrier conducts, the coefficient depends on how the relaxation time changes with energy, and not on its length. The second set of values has scattering in proportion to the density of states, which in doped crystals missed measurements by more, nearly always falling short, and sometimes had the wrong sign. Among undoped semimetals it had the measured sign in CoSi, NbP, NbAs, TaAs and ScAs, but on r²SCAN's bands not in Fe₂VAl.", "Doping only moves the Fermi level in the static crystal's bands, which is crude at 10²¹ per cm³. Phonon drag and polarons are left out, and whether the crystal can be so doped or so heated isn't calculated.", "The remaining notes are on the crystal's structure and ground state.", "A real form can lie above another if it is made at high pressure or temperature. DFT can also misrank two forms, as r²SCAN puts rutile above anatase, and hcp Co above bcc.", "Nd is calculated as trivalent, with its 4f electrons held in the core, so their moment and levels are left out. Its PAW file is pslibrary's, regenerated with an added f projector that was set by agreement with VASP."], "caution": "Some of these results are doubtful; see the notes after them.", "values": {"seebeck_coefficient_microvolt_per_K": null}, "structure": {"cell": {"a": 5.569, "c": 3.64}, "sites": [["Nd", "1a", 0, 0, 0], ["Rh", "3g", 0.5, 0, 0.5], ["Si", "2c", "1/3", "2/3", 0]], "relaxed_in": "r²SCAN", "starting_structure": "a calculated one from the Materials Project"}, "ground_state": {"method": "r²SCAN", "program": "our DFT code", "energy_above_hull_meV_per_atom": 42, "magnetic_order_without_4f_moments": "none"}, "notes_on_the_results": {"notes": ["The interpolation puts a band edge 50 meV beyond every calculated level, which is more than our check allows. So the figures are only a guide, and aren't counted as this crystal's values.", "The bands are r²SCAN's, corrected by a fit to HSE06's own levels at 104 k-points. Near the edges the fit misses a point that is left out of it by about 25 meV, on average.", "The bands have an overlap of 2.84 eV, against an overlap of 2.27 eV in r²SCAN. A narrow gap or an overlap can change much with the method, and these results with it. The 4f electrons of Nd are held in the core. That leaves out their moments, which would scatter the carriers, and their levels, which may lie in the gap and trap them.", "Within 0.3 eV of their bottom, the conduction bands have minima at a point near k = (0.32, 0, 0.5) (6 valleys). Here k is in the reciprocal axes of the conventional cell. Valleys with a barrier of under 15 meV between them count as one.", "These bands leave out spin–orbit coupling, which our DFT code can't give with the PAW files that we made to hold 4f in the core. It would change the coefficient wherever it splits or moves a band's edge. In VASP's r²SCAN, the bands have an overlap of 2.29 eV with it, and an overlap of 2.08 eV without.", "BoltzTraP2 interpolated the bands from 793 k-points that symmetry leaves distinct, and misses further points in and around the overlap by about 8 meV.", "If the real crystal has a gap, even HSE06 may leave it too narrow or closed, since the structure was relaxed without one, which can move the bonds that set it.", "The undoped crystal's own electrons and holes change the coefficient by 10 μV/K or more up to 10²¹ per cm³ at 300 K, up to 10²¹ at 600 K and up to 10²¹ at 900 K, and the second set's often at heavier doping and lower temperature too. Those values, of which some even have their sign reversed, hang on the overlap, and on giving electrons and holes the same relaxation time.", "The undoped values hang on the overlap, and the coefficient above all on the assumption that electrons and holes have the same relaxation time.", "The highest power factor is sought among the dopings of 10¹⁷ to 10²¹ per cm³ that give the coefficient the carriers' own sign, and leave the Fermi level within 0.5 eV of the overlap. At 300, 600 and 900 K it is still rising at one of those limits. At 300, 600 and 900 K its coefficient is under 100 μV/K in size, so the carriers' own conduction of heat would leave a poor thermoelectric.", "The remaining notes are on the crystal's structure and ground state.", "The crystal lies 42 meV per atom above another structure of this formula, one from the Materials Project in space group Imma."]}, "run_times": {"this_property": ["Our DFT code, r²SCAN single point with band energies, 7 runs (6 atoms, 704 k-points): from 10 s (bands at 16 k-points) to 32 s (bands at 244 k-points) on 4 vCPUs (Intel Xeon), summing to 2.4 min.", "Gaussian-process model of a hybrid's correction to the bands, 5 runs: 1 s each on 4 vCPUs (AMD EPYC), summing to 5 s.", "Our DFT code, HSE06 single point with band energies, 4 runs (6 atoms, 96 k-points, light settings): from 54 s to 92 s (both of those: bands at 20 k-points) on 16 vCPUs (Intel Xeon), summing to 5.2 min.", "BoltzTraP2, band interpolation and Boltzmann transport (6 atoms, 13 bands, 793 irreducible k-points): 43 s on 4 vCPUs (AMD EPYC).", "BoltzTraP2, band interpolation and search for valleys (6 atoms, 13 bands, 793 irreducible k-points): 31 s on 4 vCPUs (AMD EPYC).", "Together these used 97 vCPU-minutes."]}}